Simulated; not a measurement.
{"formula": "Sr3CoRuO6", "space_group": "C2/c", "property": "Bader charges", "method": {"name": "r²SCAN+U (U = 2.3 eV on Co), with Bader's analysis of the density", "program": "our DFT code", "known_error": "In our tests on over 100 crystals, our DFT code's and VASP's mean charges of an element differed by 0.01 e in the median, and by about 0.3 e at most, in perchlorates, where our DFT code's match a calculation with all the electrons."}, "notes": ["A Bader charge is not an oxidation state: in a salt it's usually smaller, and in an alloy it also counts how the atoms share the space.", "Our own script averages the atoms' charges, and gives any maximum of the density on a bond between two like atoms of a non-metal or metalloid to those atoms.", "The remaining notes are on the crystal's structure and ground state.", "r²SCAN+U can choose the wrong magnetic order, or give one to a crystal that really has none."], "caution": "The crystal's structure or ground state is in some doubt; see the notes after the results.", "values": {"mean_charges_e": {"Sr": 1.59, "Co": 1.28, "Ru": 1.73, "O": -1.3}, "mean_basin_volumes_Å3": {"Sr": 16.0, "Co": 11.2, "Ru": 10.3, "O": 13.3}}, "structure": {"cell": {"a": 9.112, "b": 9.638, "c": 6.797, "beta": 92.64}, "sites": [["Sr", "4e", 0, 0.1148, 0.25], ["Sr", "8f", 0.1832, 0.4323, 0.3898], ["Co", "4e", 0, 0.7638, 0.25], ["Ru", "4c", 0.25, 0.25, 0], ["O", "8f", 0.0696, 0.3484, 0.0548], ["O", "8f", 0.1223, 0.0869, 0.9082], ["O", "8f", 0.2144, 0.3141, 0.7143]], "relaxed_in": "r²SCAN+U (U = 2.3 eV on Co)", "starting_structure": "a calculated one from the Materials Project"}, "ground_state": {"method": "r²SCAN+U", "program": "our DFT code", "energy_above_hull_meV_per_atom": 0, "magnetic_order": "antiferromagnetic"}, "notes_on_the_results": {"notes": ["The remaining notes are on the crystal's structure and ground state.", "The crystal's relaxation began in space group P-1 with 22 atoms in the primitive cell, and ended within 0.03 Å of the higher symmetry of space group C2/c.", "The crystal has moments on Ru, which has no U, and in our tests on such compounds the gap in r²SCAN+U was typically a third of HSE06's.", "The ground state leaves out spin–orbit coupling, which is strong on Ru, and can change or remove the moments, and with them the order and any gap."]}, "run_times": {"this_property": ["Our DFT code, r²SCAN+U single point with Bader charges (44 atoms, 64 k-points, spin-polarised): 2.5 min on 16 vCPUs (AMD EPYC)."]}}